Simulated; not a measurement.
{"formula": "RbSn(SO4)2", "space_group": "P-3", "property": "magnetic ordering temperature, exchange couplings and magnons", "method": {"name": "r²SCAN fit to collinear orders' energies, with a classical Monte Carlo", "program": "The DFT code and UppASD 6.0.2", "known_error": "Our tests had too few crystals with such spins to give its error."}, "notes": ["These values belong to the calculated collinear order, which may well not be the real one, and another order would have others.", "The couplings are from the energies of collinear orders, with the relaxed crystal held. 6 runs were made, in cells of up to 24 atoms. The k-meshes have 48 to 75 points.", "The Curie–Weiss temperature is much rougher than an ordering temperature, and can have the wrong sign where couplings compete.", "A coupling's neighbours are the number of such pairs that an atom of its first site has, on average.", "With the same couplings, quantum spins S would have mean-field and Curie–Weiss temperatures (S + 1)/S times as large as these classical ones.", "The values leave out spin–orbit coupling.", "The remaining notes are on the crystal's structure and ground state.", "r²SCAN can choose the wrong magnetic order, or give one to a crystal that really has none."], "caution": "Some of these results are doubtful; see the notes after them.", "structure": {"cell": {"a": 4.993, "c": 8.584}, "sites": [["Rb", "1a", 0, 0, 0], ["Sn", "1b", 0, 0, 0.5], ["S", "2d", "1/3", "2/3", 0.2789], ["O", "2d", "1/3", "2/3", 0.1099], ["O", "6g", 0.0605, 0.3775, 0.3388]], "relaxed_in": "r²SCAN", "starting_structure": "a calculated one from the Alexandria database"}, "values": {"curie_temperature_K": 4.7, "mean_field_temperature_K": 9.7, "curie_weiss_temperature_K": 9.7, "model_keeps_the_order": true, "magnon_bandwidth_meV": 7.5, "mean_spins_with_what_they_induce_μB": {"Sn": 1.0}, "chief_couplings": [{"pair": "Sn–Sn", "distance_Å": 4.99, "neighbours": 6, "J_meV": 0.42}]}, "ground_state": {"method": "r²SCAN", "program": "dft", "energy_above_hull_meV_per_atom": 67, "magnetic_order": "ferromagnetic", "kind_of_order_is_decided_in_this_method": false}, "notes_on_the_results": {"notes": ["No d or f shell in it has a moment of over 0.25 μB, so the model takes the atoms with the largest moments for its spins. Such moments needn't act as rigid spins, so its temperatures may be far off.", "They are fitted to E = −Σ J e·e over pairs of unit vectors, so a positive J favours parallel spins. There are 2 couplings, out to 8.6 Å, which take in those of longer bonds. Of the couplings, 1 is too small to tell from none, and taken as none. The fit misses the energies by 0.10 meV per spin, where those energies span 1.8 meV per spin. So large a misfit could hide weak couplings that matter, so the results are rough.", "All of one atom's couplings add up to: Sn +2.51 meV.", "In the model this order is stable against every small turn, so no spiral, canting or other order lies lower.", "In one direction its order has next to no stiffness, since its layers or chains are hardly coupled or since couplings cancel, and a lone layer or chain of such spins never quite orders. So the Monte Carlo's figure is only an estimate: the temperature at which the order spreads across the finite sample that was simulated, or across one of its layers. Whether and where the real crystal orders would depend on its anisotropy and on quantum fluctuations, which are left out.", "The magnons are from linear spin-wave theory without anisotropy, and some spins twist almost freely, at least in one direction, so no stiffness is given for the long waves.", "The remaining notes are on the crystal's structure and ground state.", "The magnetic order is undecided, since the lowest states are too close to rank with confidence.", "The gap depends on the order: in r²SCAN and on the same k-points, another state, with opposed spins and no net moment, has a gap that is 0.07 eV wider.", "In r²SCAN, a gap as narrow as this crystal's is often half the real one, or less.", "By the formula's charges, its Sn has a partly filled s shell, so in the real crystal those ions may split into two valences, and have no moments. In our tests the lowest forms of BaBiO₃, SrBiO₃ and BiO₂ had two Bi sites and no moments."]}, "run_times": {"this_property": ["r²SCAN single point, 6 runs (24 atoms, spin-polarised): from 7 s (75 k-points) to 19 s (48 k-points) on 16 vCPUs, summing to 77 s.", "UppASD, classical Heisenberg Monte Carlo temperature scan with the model's ground state and spin waves (1 spin and 3 couplings per cell, supercells of some thousands of spins): 38 s on 16 vCPUs (AMD EPYC).", "Together these used 31 vCPU-minutes."]}}